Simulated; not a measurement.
{"formula": "VCo2Ir", "space_group": "P4/mmm", "property": "orbital make-up of the electronic states", "method": {"name": "r²SCAN, with Löwdin's projections of the states", "program": "our DFT code", "known_error": "In our tests on 61 crystals, our DFT code and VASP agreed within 0.05 eV on a centre and 1 point on a share nine times in ten, but another choice of orbitals often changes a share by 10 to 60% of itself, and typically moves a centre by 0.1 eV, or by 0.3 for an early metal's d and 0.7 for a metal's p."}, "notes": ["Our DFT code projects the states on free atoms' orbitals, made orthogonal by Löwdin's method, and our own script averages over energy, so counts and shares are approximate.", "A shell's centre is the mean energy of the middle 80% of its filled states, over all its element's atoms, and its marks are the means around their 10% and 90% points. Its count includes its share of the bonds, so a formally empty shell has one too.", "Energies are from the Fermi level, and states are counted down to −12 eV, or −17 for V 3d. A shell may have gaps between its marks, so its centre is a mean and needn't be a level. Weight in a distant band can pull a mark far out, and the centre too.", "Densities of states are of both spins, and are converged to about 5%, except beside narrow peaks and in dips. Those at the Fermi level are averaged over about 0.1 eV, so beside a steep edge they take in its tail.", "The rest of the states lies in shells that aren't named, such as most elements' outer s, or in no orbital, as between the atoms. Most metals' empty p shells aren't projected on, so their neighbours' counts and shares take in part of that weight.", "These states are calculated without spin–orbit coupling, which would split Ir 5d.", "The remaining notes are on the crystal's structure and ground state.", "r²SCAN puts the magnetic metals Cr, Fe and Co too low in energy beside many of their compounds, so one that has been made can seem unstable, most of all where that element is among its competing phases.", "r²SCAN can give a metal moments that are too large, or that the real one lacks, and can choose the wrong order."], "structure": {"cell": {"a": 3.624, "c": 3.666}, "sites": [["V", "1a", 0, 0, 0], ["Co", "2e", 0, 0.5, 0.5], ["Ir", "1c", 0.5, 0.5, 0]], "relaxed_in": "r²SCAN", "starting_structure": "a calculated one from the Alexandria database"}, "values": {"filled_shells": {"V 3d": {"electrons_per_atom": 3.9, "centre_eV": -2.76, "lower_mark_eV": -5.4, "upper_mark_eV": -0.8}, "Co 3d": {"electrons_per_atom": 7.8, "centre_eV": -2.37, "lower_mark_eV": -4.7, "upper_mark_eV": -0.6}, "Ir 5d": {"electrons_per_atom": 8.0, "centre_eV": -3.8, "lower_mark_eV": -5.7, "upper_mark_eV": -1.1}}, "states_at_the_fermi_level_per_eV_per_atom": 0.64, "mean_states_per_eV_per_atom_in_ranges_from_the_fermi_level": {"−1.5 to 0 eV": 1.2, "−0.3 to 0 eV": 0.81, "0 to 0.3 eV": 0.66, "0 to 1.5 eV": 1.23}, "shares_at_the_fermi_level_percent": {"Co 3d": 69, "Ir 5d": 13, "V 3d": 12, "the rest": 6}, "states_at_the_fermi_level_per_eV_per_atom_of_its_element": {"V 3d": 0.31, "Co 3d": 0.89, "Ir 5d": 0.34}}, "ground_state": {"method": "r²SCAN", "program": "our DFT code", "energy_above_hull_meV_per_atom": 79, "magnetic_order": "ferrimagnetic"}, "notes_on_the_results": {"notes": ["Within 1.5 eV of the Fermi level the density of states, per eV and atom and averaged over about 0.1 eV, is highest (1.80) at +1.25 eV. Within 1.5 eV of the Fermi level it is lowest (0.63) at +0.05 eV."]}, "run_times": {"this_property": ["Our DFT code, r²SCAN single point with density of states (4 atoms, 10×10×10 k-mesh, 18×18×18 k-mesh for the density of states, spin-polarised): 84 s on 4 vCPUs (AMD EPYC)."]}}